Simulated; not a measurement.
{"formula": "CsSeO2Cl", "space_group": "P2_1/m", "property": "relaxed structure and formation energy", "method": {"name": "r²SCAN", "program": "dft", "known_error": "On oxides and halides in our tests, it missed measured formation enthalpies by 0.07 eV per atom and volumes by 1% on average. Its competing phases and elements may have used any of our builds. Put on one zero, their energies agreed within 0.13 meV per atom in nine of ten, but about one magnetic run in fifty ended in another state."}, "notes": ["The hull is built from a list of measured and predicted phases of these elements, in the same method. Most of those were relaxed by a learned potential and then loosely by DFT, which in a few left the potential's cell as it was.", "The formation energy is relative to bcc Cs, trigonal Se, Cl₂ molecules and O₂ molecules.", "Our list of phases has no other structure of this formula, so none was compared.", "The gap in r²SCAN is typically 20 to 30% too narrow, by our tests."], "values": {"formation_energy_eV_per_atom": -1.325, "energy_above_hull_meV_per_atom": 0, "cohesive_energy_eV_per_atom": 3.36, "band_gap_eV": 2.48, "gap_is_direct": false, "least_direct_gap_eV": 2.51, "density_g_per_cm3": 3.45, "volume_Å3_per_atom": 26.85, "magnetic_order": "none", "dimensions_of_bonding": 3, "is_polar": false, "nearest_neighbours_Å": {"Se–O": 1.64, "Se–Cl": 2.53, "Cs–O": 3.2}, "neighbours": {"Cs": "6 O (2 at 3.20 and 4 at 3.24 Å) and 3 Cl (2 at 3.61 and 1 at 3.75 Å)", "Se": "2 O at 1.64 Å (107° apart) and 1 Cl at 2.53 Å", "Cl": "1 Se at 2.53 Å and 3 Cs (2 at 3.61 and 1 at 3.75 Å)", "O": "1 Se at 1.64 Å and 3 Cs (1 at 3.20 and 2 at 3.24 Å)"}, "shortest_distances_of_other_pairs_Å": {"Cs–Se": 3.93}, "lowest_mixture_of_other_formulas": [{"formula": "SeO2", "space_group": "P4_2/mbc", "share_of_atoms": 0.6, "formation_energy_eV_per_atom": -0.705, "structure_is_from": "the Materials Project"}, {"formula": "CsCl", "space_group": "Pm-3m", "share_of_atoms": 0.4, "formation_energy_eV_per_atom": -2.248, "structure_is_from": "the Materials Project"}], "energy_above_that_mixture_meV_per_atom": -3}, "structure": {"cell": {"a": 5.33, "b": 6.258, "c": 8.152, "beta": 99.07}, "sites": [["Cs", "2e", 0.2083, 0.25, 0.3184], ["Se", "2e", 0.3157, 0.25, 0.8066], ["Cl", "2e", 0.7917, 0.25, 0.9028], ["O", "4f", 0.2889, 0.0393, 0.6862]], "relaxed_in": "r²SCAN", "before_relaxation": {"source": "a calculated one from the Open Quantum Materials Database", "space_group": "P2_1/m", "cell": {"a": 5.256, "b": 6.198, "c": 7.853, "beta": 105.08}, "sites": [["Cs", "2e", 0.2049, 0.25, 0.3338], ["Se", "2e", 0.3622, 0.25, 0.836], ["Cl", "2e", 0.8566, 0.25, 0.8943], ["O", "4f", 0.3065, 0.0315, 0.7085]]}}, "notes_on_the_results": {"notes": ["DFT reaches this structure both by itself and after a learned potential has taken the relaxation's first steps. No distortion of lower symmetry was looked for, except any that an order of spins or orbitals brings, so the crystal may be unstable against one.", "No moments survive from a start with parallel spins.", "The band gap is indirect, from the zone-boundary point k = (0.5, 0, −0.5) to the zone-boundary point k = (0.5, 0, 0). The least direct gap lies at a point near k = (0.5, 0, −0.39). Here k is in the reciprocal axes of the conventional cell."]}, "run_times": {"relaxation_and_ground_state": ["The learned potential PET-MAD, first guess at the structure, which DFT may not use (10 atoms): 19 s on 4 vCPUs (Intel Xeon).", "r²SCAN single point, 3 runs (10 atoms): from 15 s (140 k-points) to 20 s (40 k-points, spin-polarised) on 4 vCPUs (Intel Xeon), summing to 51 s.", "r²SCAN relaxation, 3 runs (10 atoms): from 10 s (24 k-points, 2 steps) to 21 s (36 k-points, 8 steps) on 4 vCPUs (Intel Xeon), summing to 45 s.", "r²SCAN single point with band energies (10 atoms, 36 k-points, bands at 89 k-points): 8 s on 16 vCPUs (Intel Xeon).", "r²SCAN single point with band energies, 2 runs (10 atoms, 36 k-points): 7 s (bands at 10 k-points) and 8 s (bands at 21 k-points) on 4 vCPUs (AMD EPYC).", "Together these used 11 vCPU-minutes."]}}